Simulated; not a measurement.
{"formula": "Nb6VRh", "space_group": "Pm-3", "property": "plasma frequency and Fermi velocity", "method": {"name": "r²SCAN", "program": "The DFT code and BoltzTraP2 26.3.1", "known_error": "In our tests on 28 metals, its plasma frequencies missed the measured ones by 13% in the median and were mostly too high, most of all in the magnets Fe and FeSn, at 1.7 and 2.6 times the measured."}, "notes": ["BoltzTraP2 interpolated the bands from 589 irreducible k-points. The sums over the Fermi surface are at 300 K, without spin–orbit coupling. The plasma frequency is Drude's, unscreened. All electrons are taken to have one mean free path λ, which isn't calculated. Correlations that make electrons heavier are left out.", "These are the figures of the magnetic order that is given, and can change much with that order.", "The remaining notes are on the crystal's structure and ground state.", "r²SCAN can give a metal moments that are too large, or that the real one lacks, and can choose the wrong order."], "values": {"plasma_frequency_eV": 3.94, "rms_fermi_velocity_1e5_m_per_s": 3.15, "resistivity_times_mean_free_path_1e-16_ohm_m2": 10.8, "spin_polarisation_of_current_percent": 16}, "structure": {"cell": {"a": 5.161}, "sites": [["Nb", "6f", 0.2499, 0, 0.5], ["V", "1a", 0, 0, 0], ["Rh", "1b", 0.5, 0.5, 0.5]], "relaxed_in": "r²SCAN", "starting_structure": "a calculated one from the Alexandria database"}, "ground_state": {"method": "r²SCAN", "program": "dft", "energy_above_hull_meV_per_atom": 35, "magnetic_order": "ferromagnetic"}, "notes_on_the_results": {"notes": ["The mean plasma frequency is 3.00 eV for the majority spin and 2.56 eV for the minority spin, which add in squares. In these sums the two spins have 0.46 and 0.57 states per eV and atom, with root-mean-square velocities of 3.58 and 2.75 × 10⁵ m/s. With one relaxation time, the current's spin polarisation is 16%, in favour of the majority spin."]}, "run_times": {"this_property": ["r²SCAN single point with band energies, 7 runs (8 atoms, 1,024 k-points, spin-polarised): from 18 s (bands at 45 k-points) to 38 s (bands at 320 k-points) on 16 vCPUs (Intel Xeon), summing to 3.2 min.", "BoltzTraP2, band interpolation and Boltzmann transport, 4 runs (8 atoms, 14 bands): from 5 s (45 irreducible k-points) to 7 s (589 irreducible k-points) on 4 vCPUs (AMD EPYC), summing to 23 s.", "Together these used 52 vCPU-minutes."]}}